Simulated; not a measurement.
{"formula": "Cd2BeO3", "space_group": "Cmc2_1", "property": "spontaneous polarisation and its reversal", "method": {"name": "r²SCAN, by the Berry phase along a path from a relaxed non-polar structure, at 0 K", "program": "The DFT code, with our own scripts for that structure, the path, the branch and the barrier", "known_error": "In our tests on 22 ferroelectric phases, the polarisation at 0 K was typically 28% from the one measured at finite temperature and usually too high, by half or more in all five with barriers under 5 meV per atom. At worst it was 6.6 times the measured one in SrBi₂Ta₂O₉ and 3.5 times in Sn₂P₂S₆, or 1.9 and 2.3 times other published values, which we took up only after seeing those misses. No measurement tests the barrier or the field."}, "notes": ["The polarisation by this route is the change from the reference, a non-polar structure halfway to the reversed crystal, on the one branch that the Berry phase follows over 6 points of a path from there to the crystal, which are interpolated and not relaxed. It is the charge that this route carries, and one that moves other atoms, or turns whole molecules, can give another size or the opposite sign.", "The reference was relaxed with its symmetry held, and is given with its own axes, origin and order of sites.", "The reference is the top of the path. Another route could be easier.", "The remaining notes are on the crystal's structure and ground state.", "The gap of an oxide of Zn, Cd, In or tetravalent Sn in r²SCAN is often half the real one."], "caution": "Some of these results are doubtful; see the notes after them.", "structure": {"cell": {"a": 10.066, "b": 5.78, "c": 4.972}, "sites": [["Cd", "8b", 0.1554, 0.186, 0], ["Be", "4a", 0, 0.3484, 0.4795], ["O", "4a", 0, 0.4127, 0.1562], ["O", "8b", 0.1367, 0.1936, 0.5453]], "relaxed_in": "r²SCAN", "starting_structure": "a calculated one from the Alexandria database"}, "values": {"spontaneous_polarisation_μC_per_cm2": null, "switching_barrier_upper_bound_meV_per_atom": 74.5, "polar_well_depth_upper_bound_meV_per_atom": 74.5, "ideal_switching_field_upper_bound_MV_per_cm": null, "polarisation_by_this_route_μC_per_cm2": 4.3, "its_components_along_the_axes_μC_per_cm2": {"c": -4.3}, "quanta_between_branches_μC_per_cm2": {"c": 55.1}, "shifts_along_the_polarisation_Å": {"Cd": -0.01, "Be": 0.1, "O1": 0.46, "O2": -0.23}, "reference_band_gap_eV": 0.71, "reference_energy_above_the_crystal_meV_per_atom": 74.5, "reference_structure": {"space_group": "Cmcm", "cell": {"a": 9.884, "b": 5.56, "c": 5.07}, "sites": [["Cd", "8g", 0.1479, 0.2686, 0.25], ["Be", "4c", 0, 0.8175, 0.25], ["O", "4a", 0, 0, 0], ["O", "8g", 0.1399, 0.6584, 0.25]]}}, "ground_state": {"method": "r²SCAN", "program": "dft", "energy_above_hull_meV_per_atom": 82, "magnetic_order": "none"}, "notes_on_the_results": {"notes": ["The polarisation is given as this route's and not as the crystal's, since the route carries so little charge for its barrier that a field is unlikely to drive it.", "The shifts of the crystal's sites run from the reference to the crystal, and are measured from the mean of the O atoms. The largest shift in any direction is 0.68 Å, of O.", "No switching field is given, since that needs a clear barrier, and a polarisation that is sizeable and grows steadily all along the path.", "The path has a gap at every point that was calculated.", "Another reference, in space group Cmcm, lies 104 meV per atom above the crystal. Its unrelaxed path's barrier is 104 meV per atom. By that route the polarisation would be 59.4 μC/cm² along −c, since other atoms end in other places, and so more or less charge is carried across the crystal.", "The search went on to far references, which take a large shear, or a shift of over 1.2 Å for some atom or 0.56 Å as a root mean square. Their paths' values are printed only for comparison, since a real crystal may well not switch by so long a route.", "A far one, in space group C2/c, lies 487 meV per atom above the crystal. Its unrelaxed path's barrier is 487 meV per atom, and it carries 50.8 μC/cm²."]}, "run_times": {"this_property": ["r²SCAN relaxation, 5 runs (12 atoms): from 10 s (72 k-points, 7 steps) to 20 s (72 k-points, 9 steps) on 4 vCPUs (AMD EPYC), summing to 65 s.", "r²SCAN relaxation (12 atoms, 120 k-points, 2 steps): 7 s on 16 vCPUs (AMD EPYC).", "r²SCAN single point, 3 runs (12 atoms): from 14 s (256 k-points) to 26 s (245 k-points) on 4 vCPUs (AMD EPYC), summing to 59 s.", "r²SCAN single point with band energies, 3 runs (12 atoms): from 7 s (144 k-points, bands at 171 k-points) to 15 s (135 k-points, bands at 219 k-points) on 16 vCPUs (AMD EPYC), summing to 30 s.", "r²SCAN single point with band energies, 3 runs (12 atoms): from 11 s (144 k-points, bands at 12 k-points) to 16 s (135 k-points, bands at 15 k-points) on 4 vCPUs (AMD EPYC), summing to 38 s.", "r²SCAN single point with Berry-phase polarisation, 12 runs (12 atoms, 392 k-points): 41 to 77 s each on 4 vCPUs (AMD EPYC), summing to 12 min.", "r²SCAN single point with Berry-phase polarisation, 10 runs (12 atoms, 392 k-points): 27 to 39 s each on 16 vCPUs (AMD EPYC), summing to 5.3 min.", "Together these used 2.6 vCPU-hours."]}}